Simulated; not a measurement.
{"property": "adsorption energy", "adsorbate": "thiophene", "adsorbate_name": "thiophene", "adsorbate_formula": "C4H4S", "surface": "bare TiN(100)", "series": ["Adsorption of aromatic rings on bare TiN(100), changing the ring", "Adsorption of thiophene on the bare (100) faces of cubic nitrides and carbides, changing the compound", "Adsorption of thiophene on the metals, nitrides and oxides that meet in selective deposition, changing the surface"], "definition": "The energy of the slab with one adsorbate, less those of the relaxed clean slab and the free adsorbate, so that a negative one means binding. It has no zero-point, thermal or spin–orbit term.", "method": "Plane-wave PAW DFT, with a dipole correction and Gaussian smearing of 0.2 eV, extrapolated to none. r²SCAN+rVV10 relaxed the slabs at a cutoff of 570 eV with a shifted 2×2 mesh, and their energies are single points with a Γ-centred 3×3 mesh. rev-vdW-DF2 and vdW-DF2 each relaxed the lowest structure and its references again, with no search of its own (so a looser form may be lower in it) and with the slab scaled to its own lattice, at 510 eV (570 for vdW-DF2). The free adsorbate is in a box, at Γ with 0.01 eV of smearing, relaxed from a conformer that the learned potential OrbMol chose. The DFT code's cutoffs are the middle of a smooth edge, and its single points have its search for lower electronic states. The slab's runs have no spin.", "slab": "The slab was cut from the bulk crystal, with 4 atomic layers. The lowest 2 are held at the bulk's places. Its cell has 52 Ti and 52 N, and one adsorbate on one side, which is 0.86 per nm².", "search": "The learned potential PET-MAD with D3 and another learned potential proposed poses from 240 starts and 64 further moves. DFT took a few steps in 10 trials, and went on to relax 2. The search was for the whole molecule, and didn't look for its reactions, whose products may lie much lower. Starts were put in contact, so a barrier may lie between the gas and a structure here.", "known_errors": "Against 5 measured energies of small molecules on RuO₂, IrO₂ and TiN, r²SCAN+rVV10 failed our check. It missed them by 0.47 eV on average (41% of their mean), mostly binding too strongly. The other methods' errors in the energies were 31% in rev-vdW-DF2, 17% in vdW-DF2 and 36% in RPBE. None of those adsorbates had S. Against the RPA on its own structures, on Cu, Ru, Mo and TiN, r²SCAN+rVV10 bound molecules more strongly by 0.42 eV on average (44%, in 38 cases), and atoms and radicals by 0.45 eV (12%, in 17). rev-vdW-DF2 did so by 21% and 13%. In 70 random cases, two searches that were at least as thorough as this one differed by over 0.05 eV in five (by up to 1.2 eV, or about 50%), and in a sixth only one of them found a minimum with the molecule whole. So a lower structure is missed in a few per cent or more. In 25 cases, 1.3 to 2 times the area moved the energy by 0.02 eV on average (1%), and 0.19 at most. On ten metallic faces two more held layers moved CO's and O's energies by 0.06 eV on average (2%), and by 0.13 at most. ", "adsorption_energy_eV": {"r²SCAN+rVV10": -1.29, "rev-vdW-DF2": -0.9, "vdW-DF2": -0.57}, "agreement": "The 3 functionals agree on the sign. They span 0.72 eV, or 56% of r²SCAN+rVV10's value.", "log10_of_the_desorption_rate_per_s": {"about": "Only an estimate, which takes the binding energy for the barrier. Its prefactor of 1e16 per second is assumed, and could be off by two or three powers of ten. Each 0.1 eV of error in the energy is about another, and r²SCAN+rVV10 mostly binds too strongly, so the true rate is probably higher, and may lie outside the range. A reaction may come first.", "150 °C": {"r²SCAN+rVV10": 1, "range_over_the_functionals": [1, 9]}, "300 °C": {"r²SCAN+rVV10": 5, "range_over_the_functionals": [5, 11]}}, "in_r²SCAN+rVV10": {"geometry": {"about": "A bond here is a distance within 0.4 Å of the sum of two covalent radii, or 0.3 Å with H.", "binding": "4 of its C are each bonded to 1 Ti of the surface; its S is bonded to 1 Ti of the surface.", "bonds_to_the_surface": {"adsorbate C (which had bonds to 1 C, 1 H and 1 S) to surface Ti (which had 5 N among its neighbours)": {"ang": [2.27, 2.27], "bond_index_ICOBI": [0.56, 0.56]}, "adsorbate S (which had bonds to 2 C) to surface Ti (which had 5 N among its neighbours)": {"ang": [2.57], "bond_index_ICOBI": [0.44]}, "adsorbate C (which had bonds to 2 C and 1 H) to surface Ti (which had 5 N among its neighbours)": {"ang": [2.75, 2.75], "bond_index_ICOBI": [0.12, 0.12]}}, "height_of_its_lowest_C_over_the_outermost_N_and_Ti_ang": 2.26, "its_most_changed_bonds_free_and_adsorbed_ang": {"S–C": [[1.709, 1.848], [1.709, 1.847]], "C–C": [[1.368, 1.475], [1.368, 1.475], [1.417, 1.358]], "C–H": [[1.078, 1.094], [1.078, 1.094], [1.081, 1.085], [1.081, 1.085]]}, "largest_move_in_the_slab_but_for_H_ang": {"Ti": 0.2}, "shortest_distance_to_its_periodic_images_ang": 6.62}, "parts_of_the_energy_eV": {"straining_the_slab": 1.04, "straining_the_adsorbate": 2.2, "joining_the_two_in_those_shapes": -4.53}, "rVV10's_term_within_the_whole_eV": -0.51, "bader_charges_e": {"net_on_the_adsorbate's_atoms": -1.03, "at_its_closest_bonds_before_and_after": {"adsorbate C (which had bonds to 1 C, 1 H and 1 S)": [-0.24, -0.36], "adsorbate S (which had bonds to 2 C)": [0.26, -0.16], "adsorbate C (which had bonds to 2 C and 1 H)": [0.01, -0.1], "surface Ti (which had 5 N among its neighbours)": [1.84, 1.93]}}, "dipole_of_the_free_adsorbate_debye": 0.51, "work_function_clean_and_covered_eV": [2.78, 3.28], "d_band_centre_of_the_clean_site_from_the_fermi_level_eV": {"Ti": 0.83}, "other_relaxed_structures": [{"binding": "Its S is bonded to 1 Ti of the surface.", "closest_bonds": ["adsorbate S (which had bonds to 2 C) to surface Ti (which had 5 N among its neighbours), 2.83 Å"], "energy_from_the_same_zero_eV": -0.85}], "structure": {"about": "In Å, from the slab's nearest atom, with z along the outward normal.", "cell_ang": [[10.77, 0.0, 0.0], [0.0, 10.77, 0.0], [0.0, 0.0, 27.0]], "adsorbate": ["C 1.79 -2.48 2.40", "C 1.53 -1.15 2.40", "C 0.14 -0.73 2.15", "S -0.81 -2.31 2.31", "C 0.66 -3.40 2.15", "H 2.78 -2.88 2.61", "H 2.29 -0.41 2.61", "H -0.24 -0.01 2.88", "H 0.59 -4.21 2.88"], "nearest_atoms_of_the_slab": ["Ti 0.00 0.00 0.00", "Ti 0.82 -4.13 0.00", "Ti -1.67 -2.48 -0.11", "Ti 2.48 -1.65 -0.13", "N 0.43 -2.06 -0.25", "N 2.08 0.44 -0.08", "N 2.91 -3.73 -0.08", "N -1.25 -4.56 -0.07", "N -2.09 -0.40 -0.07", "N 4.55 -1.23 -0.05", "N 1.24 -6.20 -0.04", "N -0.42 2.07 -0.04", "Ti 4.15 0.84 -0.21", "Ti 4.98 -3.30 -0.21", "N -3.73 -2.89 -0.05"]}}, "as_the_other_functionals_relaxed_it": {"rev-vdW-DF2": {"lattice_longer_by_percent": 0.1, "bond_from_its_C_to_Ti_ang": 2.28}, "vdW-DF2": {"lattice_longer_by_percent": 2.5, "binding": "2 of its C are each bonded to 1 Ti of the surface; its S is bonded to 1 Ti of the surface.", "bond_from_its_C_to_Ti_ang": 2.32}}, "orbital_levels_from_the_vacuum_eV": {"about": "An empty level within 1.2 eV of the vacuum is left out.", "r²SCAN+rVV10": {"free_adsorbate": {"highest_filled": -6.04}}}, "runs_below": "They are those on the slab with its adsorbate, and any that ran out of memory. The references' had like inputs, and are left out with their warnings. The first steps were stopped after six on purpose, which the DFT code can call a failure.", "run_times": ["relaxations with a learned potential, and not DFT (113 atoms): 19 s on one shared H100.", "search for poses with the learned potential PET-MAD-S 1.6.0 and D3 (113 atoms): 1,265 s on 16 vCPUs (AMD EPYC).", "r²SCAN+rVV10 first steps from several poses in the DFT code, 3 runs (113 atoms): 670 to 1,286 s each on 8 vCPUs (AMD EPYC).", "r²SCAN+rVV10 relaxation (113 atoms): 1,076 s on 8 vCPUs (AMD EPYC).", "r²SCAN+rVV10 single point, 2 runs (113 atoms): 268 to 323 s each on 16 vCPUs (AMD EPYC).", "run in the DFT code that needed more memory: 362 s on 8 vCPUs (AMD EPYC).", "rev-vdW-DF2 relaxation (113 atoms): 140 s on 8 vCPUs (AMD EPYC).", "rev-vdW-DF2 single point (113 atoms): 85 s on 16 vCPUs (AMD EPYC).", "vdW-DF2 relaxation (113 atoms): 341 s on 8 vCPUs (AMD EPYC).", "vdW-DF2 single point (113 atoms): 120 s on 16 vCPUs (AMD EPYC)."]}